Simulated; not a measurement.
{"formula": "YInSe3", "space_group": "R3m", "property": "spin–orbit splittings at the band edges", "method": {"name": "r²SCAN with spin–orbit coupling", "program": "dft", "known_error": "In our tests on 11 semiconductors with no atom heavier than tellurium, r²SCAN's split-off energies were typically 5% under the measured ones (in Carrier and Wei, arXiv:cond-mat/0403409), while its gaps are usually too narrow, and its spin splittings have had only one test against measurement (Sakano et al., arXiv:1205.3005)."}, "notes": ["The bands, and so the gap, were made self-consistent with spin–orbit coupling, with no atom moved.", "Coordinates of k are in the reciprocal axes of the conventional cell."], "caution": "The crystal's structure or ground state is in some doubt; see the notes after the results.", "values": {"r²SCAN_gap_without_the_coupling_eV": 1.07, "r²SCAN_gap_with_the_coupling_eV": 0.94, "valence_top_at": "Γ", "conduction_bottom_at": "near k = (0.01, 0, 0.01)", "valence_split_off_energy_eV": 0.37, "valence_spin_splitting_meV": 0, "valence_spin_splitting_coefficient_α_eV_Å": "under 0.05", "conduction_spin_splitting_meV": 10, "conduction_spin_splitting_coefficient_α_eV_Å": 0.38}, "structure": {"cell": {"a": 4.14, "c": 29.108}, "sites": [["Y", "3a", 0, 0, 0], ["In", "3a", 0, 0, 0.4784], ["Se", "3a", 0, 0, 0.1835], ["Se", "3a", 0, 0, 0.3912], ["Se", "3a", 0, 0, 0.6182]], "relaxed_in": "r²SCAN+rVV10", "starting_structure": "a calculated one from the Alexandria database"}, "ground_state": {"method": "r²SCAN+rVV10", "program": "dft", "energy_above_hull_meV_per_atom": 27, "magnetic_order": "none"}, "notes_on_the_results": {"notes": ["Without the coupling, the valence edge at Γ has three levels within 236 meV. With it, the second pair of levels there lies 154 meV lower than the first, and the third 500 meV lower. That fits one threefold level which the crystal field has split, with a split-off energy of 369 meV, though the levels' orbitals weren't examined.", "Without the coupling, the conduction edge isn't a threefold level that lies clear of the other bands, so it gets no split-off energy.", "Spins at the valence edge: the band's two branches lie within 1 meV of each other. Near Γ they have no splitting that is linear in k, or one with a coefficient under 0.05 eV Å.", "Spins at the conduction edge: the band's two branches lie 10 meV apart. The edge lies 0.013 Å⁻¹ from Γ, where time reversal makes them meet, and 1.6 meV lower than the band there. Near Γ they part by 2αk, with a linear coefficient α of 0.38 eV Å across [0 0 1] and next to nothing along it. The spins circle round the point at right angles to k, in Rashba's pattern. Their component along any one axis makes up at most 50% of their squared length, with each direction of k weighted by its splitting squared. Rashba's pattern makes up 100% of the spins' squared length, with the same weights.", "The remaining notes are on the crystal's structure and ground state.", "At its size, the gap in r²SCAN+rVV10 is typically 20 to 40% too narrow, by our tests, and can be under half the real one."]}, "run_times": {"this_property": ["r²SCAN single point, 2 runs (5 atoms): 6 s (100 k-points) and 12 s (338 k-points) on 4 vCPUs (AMD EPYC).", "r²SCAN single point with band energies, 2 runs (5 atoms, 100 k-points): 7 s (bands at 3 k-points) and 13 s (bands at 59 k-points) on 4 vCPUs (AMD EPYC).", "r²SCAN+SOC single point with band energies (5 atoms, 100 k-points, with a search for the band edges over many further k-points): 15 s on 16 vCPUs (AMD EPYC).", "Together these used 6.5 vCPU-minutes."]}}